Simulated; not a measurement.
{"formula": "GdAgS2", "space_group": "P4_12_12", "property": "effective masses", "method": {"name": "r²SCAN without spin–orbit coupling or phonons, as the bare bands' conductivity masses, averaged over each edge's carriers at 300 K", "program": "The DFT code and BoltzTraP2 26.3.1"}, "notes": ["A carrier's mass is the harmonic mean over directions.", "The distance to the next band is the least at one k-point, among the states within 0.1 eV of the edge.", "Spin–orbit coupling on its heavy atoms can change the masses markedly.", "The moments are held in their order, which a real crystal may have lost at 300 K. Another order, even of nearly the same energy, can halve or double a heavy mass.", "Coordinates of k are in the reciprocal axes of the conventional cell.", "The remaining notes are on the crystal's structure and ground state.", "The gap in r²SCAN is typically 20 to 30% too narrow, by our tests.", "r²SCAN can choose the wrong magnetic order, or give one to a crystal that really has none."], "caution": "Some of these results are doubtful; see the notes after them.", "structure": {"cell": {"a": 7.705, "c": 12.563}, "sites": [["Ag", "8b", 0.0188, 0.2615, 0.1891], ["Gd", "8b", 0.0012, 0.2502, 0.6275], ["S", "8b", 0.0227, 0.2275, 0.8489], ["S", "8b", 0.0287, 0.2782, 0.4065]], "relaxed_in": "r²SCAN", "starting_structure": "a measured one from the Crystallography Open Database"}, "values": {"electron_mass_mₑ": 13, "electron_masses_by_direction_mₑ": {"in the ab plane": 16, "along c": 8.9}, "electron_density_of_states_mass_mₑ": 7.1, "effective_density_of_conduction_states_at_300_K_per_cm3": 4.8e+20, "conduction_bottom_at": "Γ", "distance_to_the_next_conduction_band_of_its_spin_eV": 0.0, "hole_mass_mₑ": 1.4, "hole_masses_by_direction_mₑ": {"in the ab plane": 1.1, "along c": 2.8}, "hole_density_of_states_mass_mₑ": 2.4, "effective_density_of_valence_states_at_300_K_per_cm3": 9.6e+19, "valence_top_at": "near k = (0, 0, 0.33)", "distance_to_the_next_valence_band_of_its_spin_eV": 0.0}, "ground_state": {"method": "r²SCAN", "program": "dft", "energy_above_hull_meV_per_atom": 0, "magnetic_order": "antiferromagnetic"}, "notes_on_the_results": {"notes": ["The remaining notes are on the crystal's structure and ground state.", "The crystal's relaxation began in space group P2_1 with 32 atoms in the primitive cell, and ended within 0.03 Å of the higher symmetry of space group P4_12_12.", "Only estimates put some other structures of this formula higher, so one may still be lower. They rest on stored DFT results in the DFT code's r²SCAN+rVV10, shifted by a fit to the scale of the DFT code's r²SCAN. Only the shift depends on structures that a learned potential relaxed."], "on_the_method": {"known_error": "We have no test on magnets or on bands as narrow as its electrons', whose masses depend strongly on the functional, and whose real carriers often hop as small polarons."}}, "run_times": {"this_property": ["r²SCAN single point with band energies, 13 runs (32 atoms, 60 k-points, spin-polarised): from 1.8 min (bands at 1 k-point) to 11 min (bands at 108 k-points) on 16 vCPUs (Intel Xeon), summing to 88 min.", "BoltzTraP2, band interpolation and Boltzmann transport (32 atoms, 68 bands, 625 irreducible k-points): 39 s on 4 vCPUs (Intel Xeon).", "Together these used 24 vCPU-hours."]}}